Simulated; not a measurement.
{"material": "amorphous In₆₁Si₂₁Ga₁₁W₇ oxide", "nominal_atomic_percent": {"Ga": 4.06, "In": 22.51, "O": 63.1, "Si": 7.75, "W": 2.58}, "how_its_cells_were_made": "The learned potential PET-MAD-S 1.6 cooled 6 melts of about 98 atoms (starting temperature 3200 to 3900 K) at 70 to 87 K/ps, with its pressure corrected to DFT's, to 45% of their starting temperature, and then to 300 K in a few ps. VASP, in r²SCAN+rVV10 without spin, then relaxed each glass's atoms and volume at 0 K. Springs kept the hot anions from pairing. So fast a quench leaves more disorder than a real glass has, and the composition may really crystallise or unmix.", "cell": "Number 3 of 5. One cell's values scatter about the glass's.", "atoms_in_the_cell": {"Ga": 4, "In": 22, "O": 61, "Si": 8, "W": 2}, "structure": {"method": "A learned potential's quench, last relaxed in r²SCAN+rVV10 by our DFT code.", "cubic_cell_side_angstrom": 10.869, "positions_angstrom": {"Ga": [[1.46, 8.6, 4.9], [5.62, 1.79, 9.26], [9.12, 6.04, 9.73], [2.77, 6.19, 3.17]], "In": [[6.69, 10.07, 0.87], [9.65, 0.33, 0.47], [1.21, 6.33, 9.7], [5.99, 3.5, 5.87], [4.13, 7.41, 9.02], [2.96, 3.06, 3.81], [7.57, 9.01, 8.69], [4.23, 9.61, 3.67], [6.46, 5.14, 8.73], [0.3, 4.64, 1.48], [1.31, 9.85, 9.8], [0.42, 0.26, 6.57], [9.56, 10.03, 3.51], [8.08, 6.56, 2.34], [3.88, 0.69, 0.55], [5.14, 10.15, 6.82], [0.38, 2.77, 9.76], [6.66, 0.95, 3.71], [3.36, 4.24, 7.47], [3.47, 4.17, 0.26], [10.43, 6.31, 4.31], [7.46, 7.02, 6.1]], "O": [[1.51, 4.85, 6.63], [2.26, 10.37, 1.01], [1.57, 3.33, 0.52], [0.86, 2.27, 5.47], [9.64, 5.2, 2.66], [7.36, 2.22, 9.51], [4.62, 1.13, 7.78], [9.86, 8.19, 2.53], [6.43, 3.12, 3.69], [0.3, 7.43, 6.08], [6.99, 5.12, 6.64], [6.87, 3.07, 1.14], [6.24, 5.47, 2.15], [7.65, 6.84, 8.78], [8.82, 8.39, 6.99], [7.16, 10.63, 7.37], [9.08, 7.05, 0.44], [4.35, 2.49, 10.45], [10.32, 3.33, 7.95], [3.22, 8.41, 5.58], [5.27, 10.86, 2.25], [5.3, 6.11, 10.41], [0.78, 6.79, 0.92], [2.18, 9.92, 3.59], [9.39, 2.54, 0.33], [2.43, 0.18, 6.86], [4.21, 7.77, 2.75], [3.89, 5.94, 4.62], [5.58, 0.18, 10.31], [0.07, 0.31, 2.34], [9.88, 4.58, 5.43], [5.65, 7.88, 5.53], [2.95, 5.25, 9.35], [5.3, 3.59, 8.09], [0.11, 0.75, 9.81], [7.92, 4.63, 10.19], [7.13, 1.83, 5.78], [0.2, 9.44, 7.91], [8.22, 9.89, 10.39], [4.5, 8.49, 0.18], [10.71, 9.2, 0.25], [5.5, 8.73, 8.26], [8.15, 0.14, 2.15], [8.08, 10.61, 4.84], [2.89, 0.27, 9.46], [10.62, 4.89, 10.18], [8.44, 7.02, 4.34], [5.12, 0.02, 4.93], [6.65, 7.99, 1.61], [9.47, 1.05, 6.8], [1.34, 7.22, 3.68], [1.71, 4.6, 3.18], [2.24, 8.05, 9.3], [0.06, 9.81, 5.03], [2.22, 2.53, 8.2], [3.47, 5.97, 1.4], [2.6, 1.43, 2.62], [4.18, 6.32, 7.17], [10.39, 6.96, 8.58], [4.39, 3.55, 2.18], [3.94, 3.26, 5.6]], "Si": [[4.23, 7.08, 5.7], [2.99, 1.08, 8.08], [10.39, 8.07, 7.36], [10.41, 7.85, 1.04], [5.99, 3.84, 2.29], [7.92, 3.08, 10.75], [1.69, 0.1, 2.42], [8.04, 0.59, 6.28]], "W": [[5.02, 7.14, 1.17], [0.2, 3.68, 6.38]]}}, "density": {"method": "The volume that VASP's r²SCAN+rVV10 gave after the learned potential's quench.", "known_error": "It was 4% from the measured density (root mean square) in 45 oxide glasses and dense films.", "g_per_cm3": 5.66}, "thermal_conductivity": {"method": "Calculated by the harmonic theory of Allen and Feldman, in r²SCAN+rVV10 without spin, by our plane-wave PAW DFT code. That relaxed the cell's atoms again at its volume, to 0.003 eV/Å, and found its force constants by perturbation theory, at 500 eV and Γ. They were interpolated to 4×4×4 wavevectors, with the long-ranged forces of the Born charges. A mode's diffusivity sums its couplings to the others by the heat flux, and we gave that sum's delta function a Gaussian's standard deviation of 1.1 meV, which is four spacings of the lower half of the modes. The modes have Bose–Einstein statistics, and the structure is frozen at every temperature. Anharmonicity, the long free paths of sound waves, any electrons' heat and a film's interfaces are left out.", "known_error": "It usually reads low, and it failed its check on films. For about 55 bulk oxide glasses at room temperature, it gave a median 0.8 of the measured value, and 0.65 to 1.1 for eight in ten. About a quarter of those were measured as diffusivities, which we multiplied by our own heat capacities. For 19 oxide and nitride films the median was 0.8 too, but that range was 0.5 to 1.6, and it predicted the changes between one laboratory's films no better than assuming none. In–Zn and In–Ga–Zn oxides read 0.45 to 0.75, and no oxide of Hf or Zr could be checked. Other temperatures are nearly unchecked, and the cold values can be much lower still, as Si₃N₄'s was at 100 K.", "at_300_k_w_per_m_k": 0.607, "along_x_y_and_z_at_300_k_w_per_m_k": [0.621, 0.56, 0.64], "by_temperature_w_per_m_k": {"100 K": 0.362, "150 K": 0.461, "200 K": 0.528, "250 K": 0.574, "300 K": 0.607, "400 K": 0.649, "500 K": 0.674, "600 K": 0.688}}, "dielectric_response": {"method": "Perturbation theory in r²SCAN+rVV10 by our DFT code, on a shifted 2×2×2 mesh, with the ions' part from the harmonic modes at Γ. One soft mode can dominate that part in a cell.", "known_error": "These weren't themselves checked against measurements. In 356 oxide cells both constants were a median 2% above those of a method in VASP, whose static constant erred by about 25% against measured oxides. That one was 1.6 to 1.8 times too high for five of nine films with much La or Zr, and only 0.4 to 0.6 of the four highest measured constants, those of Nb₂O₅, SrTa₂O₆, LaLuO₃ and a bismuth borate.", "electronic_dielectric_constant": 3.65, "static_dielectric_constant": 11.8, "mean_born_charges_e": {"Ga": 3.06, "In": 3.24, "O": -1.96, "Si": 3.26, "W": 4.95}}, "notes_on_the_results": {"remarks": ["One melt gave no relaxation. The relaxation stalled."]}, "run_times": ["r²SCAN+rVV10 relaxation, perturbation theory with a field and Allen–Feldman sums in our DFT code (97 atoms): 519 s on 16 vCPUs (AMD EPYC)."]}